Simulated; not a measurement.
{"formula": "Cs4Co3F10", "space_group": "P-1", "property": "electric field gradients and quadrupole couplings", "method": {"name": "r²SCAN+U (U = 2.3 eV on Co)", "program": "dft", "known_error": "In our tests on 74 crystals, none a known magnet or with a U, 83 quadrupole couplings lay typically 10% from the measured ones, but small ones can be far off, and in four salts with nearly degenerate d orbitals Fe's Mössbauer splittings were mostly 1.6 to 3 times too large."}, "notes": ["The gradients are for atoms at rest. Vzz is the tensor's principal value of largest size. A coupling is the size of eQVzz/h, for the isotope's tabulated quadrupole moment Q (Stone, IAEA, INDC(NDS)-0833, 2021). A site's number counts its element's sites in the structure's order.", "The gradients are those of the magnetic state, whose order, uneven filling of the orbitals or slight distortion can give a site a gradient or an asymmetry that the structure's symmetry forbids. Where it makes a site's atoms differ, the largest is given. An NQR line leaves out the hyperfine field of that order, which would split it.", "The remaining notes are on the crystal's structure and ground state.", "The crystal's structure is within 0.1 Å of space group Cmce.", "In our tests on five chlorides and bromides, the gap in r²SCAN with a U was up to 1.5 eV too narrow. We have tested no fluoride, whose gap may be several eV too narrow.", "r²SCAN+U can choose the wrong magnetic order, or give one to a crystal that really has none.", "With a U, an order of the d orbitals can distort a crystal far more than it really does."], "caution": "Some of these results are doubtful; see the notes after them.", "structure": {"cell": {"a": 6.204, "b": 7.9, "c": 13.872, "alpha": 90.07, "beta": 90.06, "gamma": 113.01}, "sites": [["Cs", "2i", 0.0432, 0.0869, 0.3614], ["Cs", "2i", 0.2417, 0.4882, 0.1096], ["Cs", "2i", 0.2551, 0.5107, 0.6094], ["Cs", "2i", 0.4567, 0.9122, 0.8602], ["Co", "1a", 0, 0, 0], ["Co", "1f", 0.5, 0, 0.5], ["Co", "2i", 0.1226, 0.2406, 0.8459], ["Co", "2i", 0.3786, 0.7579, 0.3451], ["F", "2i", 0.0221, 0.0492, 0.1456], ["F", "2i", 0.115, 0.8001, 0.0377], ["F", "2i", 0.1334, 0.7702, 0.2507], ["F", "2i", 0.1848, 0.8019, 0.4625], ["F", "2i", 0.2449, 0.4902, 0.3549], ["F", "2i", 0.2525, 0.5092, 0.8542], ["F", "2i", 0.3148, 0.1982, 0.9622], ["F", "2i", 0.3622, 0.2311, 0.7479], ["F", "2i", 0.3838, 0.1988, 0.5373], ["F", "2i", 0.4759, 0.9515, 0.6459]], "relaxed_in": "r²SCAN+U (U = 2.3 eV on Co)", "starting_structure": "a measured one from the Crystallography Open Database"}, "values": {"sites": {"Cs1": {"Vzz_1e21_V_per_m2": -4.64, "asymmetry": 0.73, "isotope": "133Cs", "quadrupole_coupling_size_MHz": 0.385, "highest_NQR_line_MHz": 0.078}, "Cs2": {"Vzz_1e21_V_per_m2": 4.8, "asymmetry": 0.22, "isotope": "133Cs", "quadrupole_coupling_size_MHz": 0.398, "highest_NQR_line_MHz": 0.085}, "Cs3": {"Vzz_1e21_V_per_m2": 5.29, "asymmetry": 0.04, "isotope": "133Cs", "quadrupole_coupling_size_MHz": 0.439, "highest_NQR_line_MHz": 0.094}, "Cs4": {"Vzz_1e21_V_per_m2": -4.17, "asymmetry": 0.62, "isotope": "133Cs", "quadrupole_coupling_size_MHz": 0.346, "highest_NQR_line_MHz": 0.071}, "Co1": {"Vzz_1e21_V_per_m2": 9.48, "asymmetry": 0.73, "Vzz_axis": "at 53° to its shortest bond (to F)", "isotope": "59Co", "quadrupole_coupling_size_MHz": 96.3, "highest_NQR_line_MHz": 19.5}, "Co2": {"Vzz_1e21_V_per_m2": 9.33, "asymmetry": 0.83, "Vzz_axis": "at 52° to its shortest bond (to F)", "isotope": "59Co", "quadrupole_coupling_size_MHz": 94.7, "highest_NQR_line_MHz": 18.8}, "Co3": {"Vzz_1e21_V_per_m2": 9.02, "asymmetry": 0.38, "Vzz_axis": "at 57° to its shortest bond (to F)", "isotope": "59Co", "quadrupole_coupling_size_MHz": 91.6, "highest_NQR_line_MHz": 19.3}, "Co4": {"Vzz_1e21_V_per_m2": 8.76, "asymmetry": 0.38, "Vzz_axis": "at 62° to its shortest bond (to F)", "isotope": "59Co", "quadrupole_coupling_size_MHz": 89.0, "highest_NQR_line_MHz": 18.8}, "F1": {"Vzz_1e21_V_per_m2": -4.79, "asymmetry": 0.09}, "F2": {"Vzz_1e21_V_per_m2": -4.13, "asymmetry": 0.35}, "F3": {"Vzz_1e21_V_per_m2": 9.5, "asymmetry": 0.05}, "F4": {"Vzz_1e21_V_per_m2": -4.62, "asymmetry": 0.44}, "F5": {"Vzz_1e21_V_per_m2": 5.54, "asymmetry": 0.35}, "F6": {"Vzz_1e21_V_per_m2": 5.54, "asymmetry": 0.22}, "F7": {"Vzz_1e21_V_per_m2": -4.64, "asymmetry": 0.27}, "F8": {"Vzz_1e21_V_per_m2": 9.59, "asymmetry": 0.13}, "F9": {"Vzz_1e21_V_per_m2": -4.6, "asymmetry": 0.45}, "F10": {"Vzz_1e21_V_per_m2": -5.44, "asymmetry": 0.18}}}, "ground_state": {"method": "r²SCAN+U", "program": "dft", "energy_above_hull_meV_per_atom": 0, "magnetic_order": "ferrimagnetic"}, "notes_on_the_results": {"notes": ["By Löwdin's projections, Co1's d orbitals hold 7.20 electrons, and dxy + dx²−y² − (dxz + dyz)/2 − dz² is +0.34, with z along the axis of Vzz; Co2's d orbitals hold 7.20 electrons, and dxy + dx²−y² − (dxz + dyz)/2 − dz² is +0.34, with z along the axis of Vzz; Co3's d orbitals hold 7.19 electrons, and dxy + dx²−y² − (dxz + dyz)/2 − dz² is +0.33, with z along the axis of Vzz. These counts move charge from anions to cations, so they compare only between sites with like neighbours, and to about 0.03 electron. A positive imbalance makes Vzz more positive, but uneven p orbitals, which aren't counted, often outweigh it.", "Where the asymmetry is near 1, Vzz's sign and axis say little.", "The remaining notes are on the crystal's structure and ground state.", "The crystal's relaxation began in space group Cmce with 34 atoms in the primitive cell, and didn't keep that symmetry.", "Its opposed Co moments are equal, as in an antiferromagnet, and it counts as ferrimagnetic only because no symmetry relates their sites.", "The electrons with a U may settle in several states, and this is the lowest that a search found in this cell."]}, "run_times": {"this_property": ["r²SCAN+U single point with electric field gradients (34 atoms, 96 k-points, spin-polarised): 2.8 min on 16 vCPUs (AMD EPYC).", "r²SCAN+U single point (34 atoms, 96 k-points, spin-polarised): 3.6 min on 16 vCPUs (AMD EPYC).", "Together these used 1.7 vCPU-hours."]}}